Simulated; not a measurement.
{"formula": "LiMnAs", "space_group": "P4/nmm", "property": "band gap and magnetic moments under pressure", "method": {"name": "r²SCAN, from cells of slightly less and more volume with the shape and atoms relaxed, at 0 K", "program": "dft", "known_error": "In our tests of r²SCAN on nine mostly stiff crystals without moments, the gap's dE/d ln V was on average 1.0 eV from the measured one and its dE/dP 7 meV per GPa, though a soft crystal's error per GPa can be many times that, and those tests say nothing of a magnet's slopes."}, "notes": ["The remaining notes are on the crystal's structure and ground state.", "r²SCAN can choose the wrong magnetic order, or give one to a crystal that really has none."], "caution": "The crystal's structure or ground state is in some doubt; see the notes after the results.", "structure": {"origin_choice": 2, "cell": {"a": 4.218, "c": 6.122}, "sites": [["Li", "2a", 0.75, 0.25, 0], ["Mn", "2b", 0.75, 0.25, 0.5], ["As", "2c", 0.25, 0.25, 0.2617]], "relaxed_in": "r²SCAN", "starting_structure": "a measured one from the Crystallography Open Database"}, "values": {"gap_slope_with_pressure_meV_per_GPa": -43.4, "gap_slope_with_log_volume_eV": 2.08, "least_direct_gap_slope_with_log_volume_eV": 2.13, "log_moment_slope_with_log_volume": 0.29, "hydrostatic_bulk_modulus_GPa": 48.0}, "ground_state": {"method": "r²SCAN", "program": "dft", "energy_above_hull_meV_per_atom": 0, "band_gap_eV": 0.85, "magnetic_order": "antiferromagnetic"}, "notes_on_the_results": {"notes": ["With 2% less and more volume (steps of 0.02 in ln V), and the shape and atoms relaxed, in the same magnetic order, the pressure changes by +1.00 and −0.92 GPa, which is a bulk modulus of 48.0 GPa. Each 1% of volume changes a by 0.32% and c by 0.36%.", "The r²SCAN gap changes by −42 meV when squeezed and by +41 meV when stretched, so dE/d ln V is 2.08 eV and dE/dP is −43.4 meV per GPa.", "The least direct gap changes by −43 meV when squeezed and by +42 meV when stretched, so its dE/d ln V is 2.13 eV and its dE/dP is −44.3 meV per GPa.", "The integral of the spin density's size, which is 1.49 μB per atom, changes by −0.60% when squeezed and by +0.57% when stretched, so d ln m/d ln V is 0.29.", "The remaining notes are on the crystal's structure and ground state.", "Without a U, the gap in r²SCAN of a compound with moments on an open d shell can be several times too narrow."]}, "run_times": {"this_property": ["r²SCAN relaxation in a fixed cell, 5 runs (12 atoms, 243 k-points, spin-polarised): from 7 s (1 step) to 11 s (3 steps) on 16 vCPUs (AMD EPYC), summing to 48 s.", "r²SCAN single point with band energies, 3 runs (12 atoms, 243 k-points, bands at 32 k-points, spin-polarised): 7 to 8 s each on 16 vCPUs (AMD EPYC), summing to 23 s.", "Together these used 19 vCPU-minutes."]}}